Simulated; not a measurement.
{"formula": "Nb2Se3", "space_group": "P3m1", "property": "Bader charges", "method": {"name": "r²SCAN+rVV10, with Bader's analysis of the density", "program": "our DFT code", "known_error": "In our tests on over 100 crystals, our DFT code's and VASP's mean charges of an element differed by 0.01 e in the median, and by about 0.3 e at most, in perchlorates, where our DFT code's match a calculation with all the electrons."}, "notes": ["Sites are numbered by element in the order of the structure's list, and are given only where an element's atoms differ by 0.05 e or more.", "A Bader charge is not an oxidation state: in a salt it's usually smaller, and in an alloy it also counts how the atoms share the space.", "Our own script averages the atoms' charges, and gives any maximum of the density on a bond between two like atoms of a non-metal or metalloid to those atoms.", "Electrons between the atoms, as in an electride, count as an atom's unless the density has a maximum there."], "caution": "The crystal's structure or ground state is in some doubt; see the notes after the results.", "structure": {"cell": {"a": 3.438, "c": 9.92}, "sites": [["Nb", "1a", 0, 0, 0], ["Nb", "1a", 0, 0, 0.3509], ["Se", "1b", "1/3", "2/3", 0.1703], ["Se", "1b", "1/3", "2/3", 0.8311], ["Se", "1c", "2/3", "1/3", 0.5179]], "relaxed_in": "r²SCAN+rVV10", "starting_structure": "a calculated one from the Alexandria database"}, "values": {"mean_charges_e": {"Nb": 1.33, "Se": -0.89}, "charges_of_unlike_sites_e": {"Se1": -1.18, "Se2": -0.72, "Se3": -0.76}, "mean_basin_volumes_Å3": {"Nb": 14.3, "Se": 24.3}}, "ground_state": {"method": "r²SCAN+rVV10", "program": "our DFT code", "energy_above_hull_meV_per_atom": 94, "magnetic_order": "ferromagnetic", "kind_of_order_is_decided_in_this_method": false}, "notes_on_the_results": {"notes": ["The remaining notes are on the crystal's structure and ground state.", "Another structure of this formula, a measured one (COD 2107255) in space group P2_1/m, lies 65 meV per atom below the crystal.", "The magnetic order is undecided, since the lowest states are too close to rank with confidence. DFT often gives a metal weak moments that the real one lacks, so this one's may not be real."]}, "run_times": {"this_property": ["Our DFT code, r²SCAN+rVV10 single point with Bader charges (5 atoms, 980 k-points, spin-polarised): 92 s on 4 vCPUs (AMD EPYC)."]}}